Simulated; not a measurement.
{"property": "migration barrier, by several methods", "host": "AlN", "host_structure": "wurtzite", "defect": "interstitial Sn", "charge": 4, "unpaired_electrons": 0, "definition": "The highest point of the lowest path that was found on which the guest can travel without end in at least one direction, counted from the defect's lowest form (a form is a relaxed local minimum), at a fixed charge and spin. As for diffusion in equilibrium, the path needn't pass through that form, though a guest that starts there has to get out of it first. The guest may take a host atom's site while that atom stays beside it (within 3.3 Å for the lowest form, unless the path has a lower one, and about 4.7 Å on the way, or 0.3 Å more in the larger cell). It leaves out the energy to form the defect, and any trapping at others. That path is r²SCAN's, for travel within the (0 0 1) plane. A rough first look in r²SCAN tried the charges +4, +2 and 0. This one was taken as the lowest of those over part of the gap. It needn't be the stable one at a given Fermi level.", "in_every_method": "The structures are r²SCAN's, in fixed supercells on the host's r²SCAN lattice, and the other methods' values are at those. A method shares the doubts of those that it builds on. There is no zero-point, thermal or spin–orbit term, and the two functionals have no added dispersion term. The values are for supercells with no spin polarisation, and a state with opposite moments on two parts of the defect can be lower. A charged cell has a uniform background, and no correction, which would nearly cancel in a barrier.", "check_against_measurements": "Only the two functionals were set against measurements of anything like this defect. The search can miss a lower form or path, which no later method would mend, and a measured barrier can include trapping or be along a harder direction.", "methods": [{"method": "r²SCAN", "program": "dft", "how": "Plane-wave PAW DFT, on the host's r²SCAN lattice, with the supercell fixed and all atoms free. Forms were relaxed from many starts and joined by climbing-image elastic bands, in r²SCAN at 420 eV, in 96 sites with one mean-value k-point. The search then went on from its low forms and hops in 300 sites with the Γ point. In all it took 161 relaxations and 155 bands in r²SCAN. r²SCAN's barrier is from single points on the deciding structures, at 520 eV with one mean-value k-point. Those runs were made earlier, and aren't among the times below.", "known_error": "It missed 10 loosely measured barriers of interstitials, most in nitrides, by 0.43 eV on average (at worst 1.15 too low).", "doubts": ["Some of these results are doubtful; see the notes after them."], "barrier_eV": 2.61, "notes_on_the_results": {"doubts": ["r²SCAN's barrier changed by -0.40 eV from the smaller supercell to the larger, so it may not be converged in the cell's size.", "In r²SCAN a form with the displaced host atom further from the guest, or the host further rearranged, lies up to 0.5 eV below the lowest compact form. It isn't the zero here, so the barrier may be too low by that much, or the defect may break up before it travels."]}}, {"method": "HSE06", "program": "dft", "how": "r²SCAN's value, plus the change from r²SCAN to HSE06 in self-consistent single points, in 96 sites at 520 eV with one mean-value k-point.", "known_error": "With its own structures it did about as well as r²SCAN on those.", "barrier_eV": 2.67}, {"method": "RPA+ on r²SCAN's orbitals", "program": "dft", "how": "r²SCAN's value, plus the change from r²SCAN to exact exchange with random-phase correlation and a local short-range correction, evaluated once on r²SCAN's orbitals. That is for the whole cell of 96 sites at 500 eV, without the cores' correlation, at the one k-point (½, ½, 0).", "known_error": "It wasn't checked on this sort of defect, and was no nearer than r²SCAN to other guests' measured barriers. Another k-point moved its change by up to 0.24 eV in a test with a small gap, and by 0.03 or less in four others.", "barrier_eV": 2.74, "each_run_with_its_scf": ["7.9 minutes on 32 vCPUs, with 16 GiB", "8.1 minutes on 32 vCPUs, with 16 GiB"]}, {"method": "RPA+ on HSE06's orbitals", "program": "dft", "how": "HSE06's value, plus the change from HSE06 to exact exchange with random-phase correlation and a local short-range correction, evaluated once on HSE06's orbitals. That is for the whole cell of 96 sites at 500 eV, without the cores' correlation, at the one k-point (½, ½, 0).", "known_error": "It wasn't checked on this sort of defect, and was no nearer than r²SCAN to other guests' measured barriers. Other k-points moved its change by up to 0.05 eV in five hops in Si and Ge.", "barrier_eV": 2.75, "each_run_with_its_scf": ["11.1 minutes on 32 vCPUs, with 23 GiB", "11.2 minutes on 32 vCPUs, with 24 GiB"]}, {"method": "CCSD(T) embedded in RPA+", "program": "dft", "how": "The value in RPA+ on HSE06's orbitals, plus the change when coupled cluster with singles, doubles and perturbative triples replaces it for 90 electrons on and around 1 Sn, 2 Al and 10 N, in the same cell and at the same k-point. It keeps about 8 to 11 virtual natural orbitals for each occupied one, with an MP2 correction for more. The rest of the crystal stays in RPA+.", "known_error": "It wasn't checked on this sort of defect, and was no nearer than r²SCAN to other guests' measured barriers. A larger region or more virtual orbitals moved it by up to 0.03 eV in five simple closed-shell hops.", "barrier_eV": 2.79, "each_run_with_its_scf_and_rpa": ["80.0 minutes on 60 vCPUs, with 66 GiB", "106.6 minutes on 60 vCPUs, with 66 GiB"]}], "warnings_in_those_runs": {"correlation_precision": "With these settings, the correlated method runs partly below double precision."}, "structures": {"about": "r²SCAN's places in the smaller cell, in Å, of the atoms near the change, at the minimum and then at the saddle, where like atoms are paired by nearness. The saddle needn't lie beside the minimum, so the arrows needn't show a single hop, and an atom's periodic image may be nearer to the guest than the place that is shown. A star marks CCSD(T)'s region.", "unit_cell_ang": [[3.107, 0.0, 0.0], [-1.553, 2.69, 0.0], [0.0, 0.0, 4.978]], "supercell_ang": [[0.0, 0.0, 9.957], [0.0, 10.762, 0.0], [-9.32, 5.381, 0.0]], "atoms": ["Sn* 0.00 0.00 0.00 → 0.02 -1.00 0.67", "Al* -3.36 1.94 -3.50 → -3.21 1.88 -2.58", "Al* -1.97 1.14 -1.71 → -0.80 0.40 -1.36", "N* -4.89 2.82 -3.28 → -4.75 2.76 -3.16", "N* -0.24 1.90 -0.79 → -0.12 1.94 -0.81", "N* -1.77 -0.75 -0.79 → -1.67 -0.92 -0.54", "N* -3.12 1.80 -0.47 → -3.11 1.78 -0.66", "N* -0.11 0.06 -3.10 → -0.15 0.11 -3.07", "N* -3.11 0.12 -3.11 → -3.23 0.09 -3.16", "N* -1.66 2.63 -3.11 → -1.68 2.79 -3.19", "N* -3.23 1.86 -5.46 → -3.21 1.88 -5.65", "N* -0.08 0.05 2.02 → -0.09 0.02 2.37", "N* 1.61 -0.93 -0.73 → 1.53 -0.95 -0.70", "N 1.46 -2.62 1.80 → 1.41 -2.53 1.77", "Al 0.09 1.91 -2.75 → -0.02 2.13 -2.78", "Al -1.61 -1.03 -2.75 → -1.74 -0.95 -3.33", "Al -4.94 2.85 -5.19 → -4.76 2.78 -5.06", "N -1.65 -2.61 1.79 → -1.59 -2.56 1.83", "Al -1.67 2.88 0.12 → -1.63 2.79 -0.06", "Al -3.33 0.01 0.12 → -3.25 0.02 0.03", "Al -1.56 2.79 -5.12 → -1.68 2.80 -5.07", "Al 1.51 -2.70 -0.08 → 1.62 -2.82 -0.20", "Al -3.19 -0.05 -5.12 → -3.34 0.15 -5.05", "Al 1.53 -0.88 2.49 → 1.65 -0.84 2.72", "Al -1.68 -2.67 -0.09 → -1.76 -2.79 -0.13", "Al -1.66 -0.89 2.51 → -1.78 -0.85 2.71", "N -0.10 -3.50 -0.67 → -0.09 -3.52 -0.64", "Al 1.52 -0.88 -2.63 → 1.51 -0.87 -2.61", "Al -4.72 2.73 -0.06 → -4.69 2.71 -0.08", "Al -6.32 1.85 -2.57 → -6.25 1.82 -2.59", "Al -4.76 4.55 -2.57 → -4.74 4.53 -2.55", "Al 3.09 0.05 -0.08 → 3.04 0.04 -0.06", "Al -1.65 4.52 -2.53 → -1.66 4.57 -2.57", "Al -0.09 -3.53 2.39 → -0.07 -3.57 2.43", "Al -4.74 -0.83 -2.53 → -4.75 -0.85 -2.54", "Al -0.06 1.88 2.51 → -0.09 1.92 2.50", "Al 1.47 2.79 -0.09 → 1.45 2.72 -0.09"]}, "run_times": ["r²SCAN single point, in the DFT code, 2 runs (97 atoms): 7 s each on 16 vCPUs (AMD EPYC).", "HSE06 single point, in the DFT code, 2 runs (97 atoms): 28 to 30 s each on 16 vCPUs (AMD EPYC).", "RPA+ single point on r²SCAN's orbitals, in the DFT code, 2 runs (97 atoms): 478 to 485 s each on 32 vCPUs (AMD EPYC).", "RPA+ single point on HSE06's orbitals, in the DFT code, 2 runs (97 atoms): 668 to 673 s each on 32 vCPUs (AMD EPYC).", "CCSD(T) within RPA+ single point on HSE06's orbitals, in the DFT code, 2 runs (97 atoms): 4,803 to 6,395 s each on 60 vCPUs (Intel Xeon)."]}